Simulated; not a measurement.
{"formula": "C18H38N4O8", "space_group": "P-1", "property": "Bader charges", "method": {"name": "r²SCAN+rVV10, with Bader's analysis of the density", "program": "our DFT code", "known_error": "In our tests on over 100 crystals, our DFT code's and VASP's mean charges of an element differed by 0.01 e in the median, and by about 0.3 e at most, in perchlorates, where our DFT code's match a calculation with all the electrons."}, "notes": ["Sites are numbered by element in the order of the structure's list, and are given only where an element's atoms differ by 0.05 e or more.", "A Bader charge is not an oxidation state: in a salt it's usually smaller, and in an alloy it also counts how the atoms share the space.", "Our own script averages the atoms' charges, and gives any maximum of the density on a bond between two like atoms of a non-metal or metalloid to those atoms.", "The remaining notes are on the crystal's structure and ground state.", "In a crystal of molecules, the gap in r²SCAN+rVV10 was typically 35 to 45% narrower than by G₀W₀ in our tests."], "structure": {"cell": {"a": 5.758, "b": 7.625, "c": 12.574, "alpha": 76.97, "beta": 81.78, "gamma": 78.29}, "sites": [["C", "2i", 0.0018, 0.2376, 0.0507], ["C", "2i", 0.0787, 0.5563, 0.9578], ["C", "2i", 0.166, 0.8694, 0.8678], ["C", "2i", 0.1834, 0.3787, 0.3667], ["C", "2i", 0.2972, 0.6633, 0.3872], ["C", "2i", 0.3128, 0.5997, 0.1985], ["C", "2i", 0.3484, 0.514, 0.3184], ["C", "2i", 0.4464, 0.81, 0.339], ["C", "2i", 0.4563, 0.7519, 0.1543], ["H", "2i", 0.0015, 0.2029, 0.9706], ["H", "2i", 0.0774, 0.5258, 0.8767], ["H", "2i", 0.1075, 0.7241, 0.3889], ["H", "2i", 0.1233, 0.6548, 0.1927], ["H", "2i", 0.1507, 0.7768, 0.6109], ["H", "2i", 0.184, 0.1964, 0.0736], ["H", "2i", 0.1804, 0.9388, 0.6604], ["H", "2i", 0.1808, 0.1282, 0.4702], ["H", "2i", 0.2119, 0.9462, 0.2214], ["H", "2i", 0.2636, 0.5184, 0.9776], ["H", "2i", 0.3332, 0.6044, 0.472], ["H", "2i", 0.3526, 0.2995, 0.8446], ["H", "2i", 0.3662, 0.4952, 0.1485], ["H", "2i", 0.4063, 0.9193, 0.3848], ["H", "2i", 0.3629, 0.2459, 0.6627], ["H", "2i", 0.4216, 0.8189, 0.0703], ["H", "2i", 0.4617, 0.188, 0.4292], ["H", "2i", 0.4894, 1.0003, 0.1903], ["H", "2i", 0.4663, 0.5553, 0.6758], ["O", "2i", 0.0316, 0.5832, 0.6483], ["O", "2i", 0.0809, 0.9942, 0.7905], ["O", "2i", 0.2136, 0.8929, 0.5919], ["O", "2i", 0.3842, 0.8292, 0.8807], ["N", "2i", 0.2803, 0.2234, 0.43], ["N", "2i", 0.3948, 0.8915, 0.2241]], "relaxed_in": "r²SCAN+rVV10", "starting_structure": "a measured one from the Crystallography Open Database"}, "values": {"mean_charges_e": {"C": 0.43, "H": 0.2, "O": -1.28, "N": -1.26}, "charges_of_unlike_sites_e": {"C1": -0.01, "C2": 0.03, "C3": 1.7, "C4": 1.53, "C5": 0.01, "C6": 0.01, "C7": 0.03, "C8": 0.3, "C9": 0.28, "H1": 0.02, "H2": 0.0, "H3": 0.03, "H4": 0.03, "H5": 0.63, "H6": 0.03, "H7": 0.62, "H8": 0.48, "H9": 0.51, "H10": 0.01, "H11": 0.04, "H12": 0.04, "H13": 0.05, "H14": 0.06, "H15": 0.06, "H16": 0.08, "H17": 0.5, "H18": 0.53, "H19": 0.03, "N1": -1.35, "N2": -1.16}, "mean_basin_volumes_Å3": {"C": 7.4, "H": 5.0, "O": 18.0, "N": 13.7}}, "ground_state": {"method": "r²SCAN+rVV10", "program": "our DFT code", "energy_above_hull_meV_per_atom": 76, "magnetic_order": "none"}, "notes_on_the_results": {"notes": ["The remaining notes are on the crystal's structure and ground state.", "Its volume ends 7% smaller than in the measured structure from which it began. The calculation leaves out thermal and zero-point expansion."]}, "run_times": {"this_property": ["Our DFT code, r²SCAN+rVV10 single point with Bader charges (68 atoms, 96 k-points): 40 s on 16 vCPUs (AMD EPYC)."]}}